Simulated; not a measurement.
{"formula": "MoMnAs2", "space_group": "Pmn2_1", "property": "surface energy and work function", "of": {"face": "(0 1 1)", "terminations": ["As, with As at 0.63 Å and 2 Mn at 0.79 Å beneath it as cut", "As, with As at 0.65 Å and 2 Mo at 0.79 Å beneath it as cut"]}, "method": {"name": "r²SCAN on a slab", "program": "dft", "known_error": "In our r²SCAN tests on four faces of Fe and Ni, work functions were 0.25 to 1.0 eV too low, and Fe's mean surface energy matched measurement; other magnets' are untested."}, "notes": ["The slab was started in the crystal's magnetic order, and no other was tried at the face.", "The surface stress is rough: in our test on one face of a metal, it went from 0.8 to 1.9 N/m with the mesh and the thickness.", "The moments are sizes, for each element's outermost atoms, however deep those lie. Each is within a sphere whose radius is about 0.4 of its atom's shortest bond, so a change in that bond at the face changes the value by that alone.", "The cut breaks 10.1 Mn–As (2.56 to 2.70 Å), 10.1 Mo–As (2.56 to 2.69 Å) and 6.7 Mo–Mn (3.04 Å) bonds per nm², for the two new faces together.", "The slab's two sides differ, so its energy and stress are their means, and any pair of numbers is in the order of the terminations.", "The slab is bare and stoichiometric. A learned potential (PET-OMat) chose its cut and starting positions, from which r²SCAN relaxed it, with its middle held. A reconstruction may have been missed, and no other thickness was tried.", "The remaining notes are on the crystal's structure and ground state.", "r²SCAN can give a metal moments that are too large, or that the real one lacks, and can choose the wrong order."], "values": {"mean_surface_energy_J_per_m2": 1.12, "work_function_eV": [4.94, 4.74], "mean_tensile_surface_stress_averaged_over_directions_N_per_m": 2.1, "outer_atoms_move_out_from_slab_middle_A": [{"As": 0.04}, {"As": -0.07}], "moment_within_spheres_of_topmost_atoms_μB": [{"Mn": 3.73}, {"Mn": 3.46}], "their_moment_within_spheres_in_the_crystal_μB": [{"Mn": 3.38}, {"Mn": 3.38}]}, "structure": {"cell": {"a": 3.41, "b": 5.903, "c": 6.403}, "sites": [["Mo", "2a", 0, 0.2467, 0], ["Mn", "2a", 0, 0.7465, 0.1139], ["As", "2a", 0, 0.0524, 0.3806], ["As", "2a", 0, 0.5506, 0.733]], "relaxed_in": "r²SCAN", "starting_structure": "a calculated one from the Materials Project", "slab": {"atoms": 24, "thickness_A": 13.0, "surface_cell": {"a": 3.41, "b": 8.71, "gamma": 90.0}}}, "ground_state": {"method": "r²SCAN", "program": "dft", "energy_above_hull_meV_per_atom": 34, "magnetic_order": "ferromagnetic"}, "run_times": {"this_property": ["The learned potential PET-OMat, first guess at the structure, which DFT may not use (8 atoms): 14 s on 4 vCPUs (AMD EPYC).", "The learned potential PET-OMat, screening and relaxations of candidate slabs, 3 runs (at most 96 atoms): from 36 s (1 face) to 4.9 min (14 faces) on 16 vCPUs (AMD EPYC), summing to 6.2 min.", "r²SCAN relaxation in a fixed cell (24 atoms, 55 k-points, spin-polarised, cell with vacuum, 9 steps): 12 s on one H100 GPU.", "r²SCAN relaxation in a fixed cell, 3 runs (spin-polarised, cell with vacuum): from 84 s (16 atoms, 77 k-points, 6 steps) to 3.4 min (32 atoms, 36 k-points, 8 steps) on 16 vCPUs (Intel Xeon), summing to 6.3 min.", "r²SCAN single point, 2 runs (spin-polarised): 4.4 min (8 atoms, 1,680 k-points) and 30 min (24 atoms, 112 k-points, cell with vacuum) on 4 vCPUs.", "r²SCAN single point, 6 runs (spin-polarised): from 24 s (8 atoms, 1,584 k-points) to 2.0 min (32 atoms, 64 k-points, cell with vacuum) on 16 vCPUs, summing to 7.8 min.", "Together these used 7.7 vCPU-hours and 12 s of an H100.", "These runs were for 4 cuts of its faces together."]}}